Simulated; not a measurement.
{"formula": "Ag8Au2Ga", "space_group": "C2/m", "property": "plasma frequency and Fermi velocity", "method": {"name": "r²SCAN", "program": "The DFT code and BoltzTraP2 26.3.1", "known_error": "In our tests on 28 metals, its plasma frequencies missed the measured ones by 13% in the median and were mostly too high, most of all in the magnets Fe and FeSn, at 1.7 and 2.6 times the measured."}, "notes": ["BoltzTraP2 interpolated the bands from 7192 irreducible k-points. The sums over the Fermi surface are at 300 K, without spin–orbit coupling. The plasma frequency is Drude's, unscreened. All electrons are taken to have one mean free path λ, which isn't calculated. Correlations that make electrons heavier are left out."], "structure": {"cell": {"a": 14.818, "b": 4.095, "c": 6.453, "beta": 104.96}, "sites": [["Ag", "4i", 0.0896, 0, 0.4487], ["Ag", "4i", 0.1806, 0, 0.9095], ["Ag", "4i", 0.3642, 0, 0.8203], ["Ag", "4i", 0.455, 0, 0.2701], ["Au", "4i", 0.2744, 0, 0.3637], ["Ga", "2a", 0, 0, 0]], "relaxed_in": "r²SCAN", "starting_structure": "a calculated one from the Alexandria database"}, "values": {"plasma_frequency_eV": 7.11, "rms_fermi_velocity_1e5_m_per_s": 11.1, "resistivity_times_mean_free_path_1e-16_ohm_m2": 11.3, "lowest_plasma_frequency_eV": 6.76, "highest_plasma_frequency_eV": 7.31, "resistivity_times_mean_free_path_along_best_axis_1e-16_ohm_m2": 10.7, "resistivity_times_mean_free_path_along_worst_axis_1e-16_ohm_m2": 12.2}, "ground_state": {"method": "r²SCAN", "program": "dft", "energy_above_hull_meV_per_atom": 35, "magnetic_order": "none"}, "notes_on_the_results": {"notes": ["The plasma frequency is 7.31 eV along b, 7.25 at 13° from [10−1] and 6.76 at 31° from [101], with a root mean square of 7.11. On their own k-mesh, these sums have 0.27 states per eV and atom at the Fermi level.", "The resistivity times λ is 10.7 × 10⁻¹⁶ Ω m² along b, 10.9 at 10° from [10−1] and 12.2 at 31° from the normal to the ab plane, with a harmonic mean of 11.3."]}, "run_times": {"this_property": ["r²SCAN single point with band energies, 22 runs (11 atoms, 240 k-points): from 13 s (bands at 320 k-points) to 61 s (bands at 720 k-points) on 16 vCPUs, summing to 12 min.", "BoltzTraP2, band interpolation and Boltzmann transport, 4 runs (11 atoms): from 7 s (5 bands, 121 irreducible k-points) to 35 s (6 bands, 2,570 irreducible k-points) on 4 vCPUs (AMD EPYC), summing to 61 s.", "BoltzTraP2, band interpolation and Boltzmann transport (11 atoms, 6 bands, 7,192 irreducible k-points): 2.5 min on 32 vCPUs (AMD EPYC).", "Together these used 4.6 vCPU-hours."]}}